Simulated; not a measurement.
{"formula": "Zn2AuGaTe4", "space_group": "I-42m", "property": "dielectric response", "method": {"name": "r²SCAN perturbation theory for the field, and r²SCAN+rVV10 finite displacements for the vibrations, at 0 K", "program": "dft", "known_error": "In our tests against measurements, in r²SCAN, electronic permittivities over 5, in transition metals' compounds, were typically 16% too high (12 crystals), and static ones under 20 in those compounds were 13% off (10, mostly measured at room temperature)."}, "notes": ["In our tests on crystals that have gaps under 1.5 eV and no Pb or Bi, the electronic permittivity was up to 40% off.", "The indices and the reflectance, at normal incidence, hold well below the gap and above the vibrations, and the polarisability is by Clausius and Mossotti's relation. A single permittivity is a mean over directions, and the single index and the reflectance follow from the mean electronic permittivity. The principal indices are listed lowest first, and the birefringence is their spread.", "Tensors have x along a and y in the plane of a and b, and a Born tensor is that of the atom at its site's listed position, with a row for each direction of the field.", "The listed frequencies are harmonic, at Γ and transverse, with each degenerate set given once. Stability away from Γ wasn't calculated.", "The static permittivity is for a cell that keeps its shape, so it leaves out any part from a piezoelectric strain.", "The values leave out spin–orbit coupling.", "The remaining notes are on the crystal's structure and ground state.", "Without spin–orbit coupling, a narrow gap in r²SCAN+rVV10 of a compound of Sb, Te, Hg or Tl can be too wide as well as too narrow.", "With spin–orbit coupling a gap in r²SCAN+rVV10 is usually too narrow, so it needn't be nearer the real one than the gap without."], "caution": "Some of these results are doubtful; see the notes after them.", "structure": {"cell": {"a": 6.161, "c": 12.129}, "sites": [["Au", "2a", 0, 0, 0], ["Zn", "4d", 0, 0.5, 0.25], ["Ga", "2b", 0, 0, 0.5], ["Te", "8i", 0.2562, 0.2562, 0.1274]], "relaxed_in": "r²SCAN+rVV10", "starting_structure": "a guess, made by putting other elements into a known structure and scaling its cell"}, "values": {"static_permittivity": 12.9, "electronic_permittivity": 10.4, "ionic_permittivity": 2.57, "refractive_index": 3.22, "principal_refractive_indices": [3.189, 3.235, 3.235], "birefringence": 0.046, "reflectance_below_the_gap": 0.277, "electronic_polarisability_Å3_per_formula_unit": 41.6, "static_permittivity_tensor": [[13.0, 0, 0], [0, 13.0, 0], [0, 0, 12.7]], "electronic_permittivity_tensor": [[10.5, 0, 0], [0, 10.5, 0], [0, 0, 10.2]], "born_charges_e": [{"site": "Au", "mean": 1.35, "tensor": [[1.35, 0, 0], [0, 1.35, 0], [0, 0, 1.34]]}, {"site": "Zn", "mean": 2.07, "tensor": [[2.07, -0.04, 0], [0.04, 2.07, 0], [0, 0, 2.07]]}, {"site": "Ga", "mean": 2.58, "tensor": [[2.55, 0, 0], [0, 2.55, 0], [0, 0, 2.64]]}, {"site": "Te", "mean": -2.02, "tensor": [[-2.01, 0.06, 0.39], [0.06, -2.01, 0.39], [0.22, 0.22, -2.03]]}], "infrared_active_frequencies_cm-1": [33, 46, 69, 119, 129, 174, 176, 180, 202, 212], "permittivity_that_each_adds": [0.08, 0.01, 0.09, 0.21, 0.16, 0.03, 0.51, 0.67, 0.63, 0.18], "other_optical_frequencies_cm-1": [65, 131, 140, 147, 180], "highest_polar_longitudinal_frequency_cm-1": 220}, "ground_state": {"method": "r²SCAN+rVV10", "program": "dft", "energy_above_hull_meV_per_atom": 32, "magnetic_order": "none"}, "notes_on_the_results": {"notes": ["The least direct gap is only 0.85 eV in r²SCAN+rVV10, whose gaps are usually too narrow, so the electronic permittivity and the figures that grow with it may be too large. In our tests r²SCAN's ε∞ was 7% above measurement in GaAs, but 29% in Cu₂O, whose band edge has d states.", "Of the 2.57 that the ions add to the mean permittivity, 0.67 comes from the vibration at 180 cm⁻¹ (kinetic energy 58% Zn and 42% Te), 0.63 from that at 202 cm⁻¹ (68% Ga and 31% Te) and 0.51 from that at 176 cm⁻¹ (80% Zn and 20% Te). The lowest vibration that adds 0.1 or more is at 119 cm⁻¹ (49% Te, 28% Au and 21% Zn), and adds 0.21. The polar vibrations' mean frequency, weighted by what each adds and taken over inverse squares, is 157 cm⁻¹. That leaves out those under 69 cm⁻¹, which together add only 0.09.", "The lowest optical vibration's kinetic energy is 46% Au, 35% Te and 19% Zn, and the highest one's 66% Ga and 33% Te."]}, "run_times": {"this_property": ["r²SCAN+rVV10 finite-difference Γ-point phonons with their ground state (8 atoms, 5×5×5 k-mesh): 56 s on 16 vCPUs (AMD EPYC).", "r²SCAN DFPT permittivity and Born charges with their ground state (8 atoms, 5×5×5 k-mesh, 7×7×7 k-mesh for the density and further k-points of its own for the field's response): 95 s on 16 vCPUs (AMD EPYC).", "Together these used 40 vCPU-minutes."]}}